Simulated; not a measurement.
{"formula": "Nd4B4O11F2", "space_group": "C2/c", "property": "band gap under pressure", "method": {"name": "r²SCAN, from cells of slightly less and more volume with the shape and atoms relaxed, at 0 K", "program": "our DFT code", "known_error": "In our tests of r²SCAN on nine mostly stiff crystals without moments, the gap's dE/d ln V was on average 1.0 eV from the measured one and its dE/dP 7 meV per GPa, though a soft crystal's error per GPa can be many times that; none of those tests used our PAW files with 4f in the core."}, "notes": ["With 4f held in the core, the band edges are those of the other electrons, and the real crystal may have a 4f level between them.", "The remaining notes are on the crystal's structure and ground state.", "Nd is calculated as trivalent, with its 4f electrons held in the core, so their moment and levels are left out. Its PAW file is pslibrary's, regenerated with an added f projector that was set by agreement with VASP.", "The gap in r²SCAN is usually too narrow, but the 4f levels that are left out, above all Pr's and Tb's, can really lie inside a wide gap, and make the real one narrower still."], "values": {"gap_slope_with_pressure_meV_per_GPa": 22.5, "gap_slope_with_log_volume_eV": -3.39, "least_direct_gap_slope_with_log_volume_eV": -3.98, "hydrostatic_bulk_modulus_GPa": 151}, "structure": {"cell": {"a": 13.885, "b": 4.706, "c": 13.971, "beta": 91.07}, "sites": [["Nd", "8f", 0.0583, 0.0262, 0.3707], ["Nd", "8f", 0.2211, 0.0228, 0.1283], ["B", "8f", 0.0925, 0.4818, 0.215], ["B", "8f", 0.0944, 0.4503, 0.5271], ["O", "4e", 0, 0.358, 0.25], ["O", "8f", 0.0804, 0.164, 0.5371], ["O", "8f", 0.0876, 0.376, 0.1073], ["O", "8f", 0.0997, 0.2206, 0.7253], ["O", "8f", 0.1125, 0.444, 0.9383], ["O", "8f", 0.171, 0.3192, 0.2574], ["F", "8f", 0.23, 0.0217, 0.4244]], "relaxed_in": "r²SCAN", "starting_structure": "a calculated one from the Materials Project"}, "ground_state": {"method": "r²SCAN", "program": "our DFT code", "energy_above_hull_meV_per_atom": 0, "band_gap_eV": 5.73, "magnetic_order_without_4f_moments": "none"}, "notes_on_the_results": {"notes": ["With 2% less and more volume (steps of 0.02 in ln V), and the shape and atoms relaxed, the pressure changes by +3.17 and −2.85 GPa, which is a bulk modulus of 151 GPa. Each 1% of volume changes a by 0.36%, b by 0.30% and c by 0.34%, and the angles too.", "The r²SCAN gap changes by +66 meV when squeezed and by −69 meV when stretched, so dE/d ln V is −3.39 eV and dE/dP is 22.5 meV per GPa.", "The least direct gap changes by +80 meV when squeezed and by −79 meV when stretched, so its dE/d ln V is −3.98 eV and its dE/dP is 26.5 meV per GPa."]}, "run_times": {"this_property": ["Our DFT code, r²SCAN relaxation in a fixed cell, 7 runs (42 atoms, 80 k-points): from 39 s (3 steps) to 86 s (7 steps) on 16 vCPUs, summing to 7.4 min.", "Our DFT code, r²SCAN single point with band energies, 3 runs (42 atoms, 24 k-points): from 14 s (bands at 35 k-points) to 17 s (bands at 30 k-points) on 16 vCPUs (Intel Xeon), summing to 48 s.", "Together these used 2.2 vCPU-hours."]}}